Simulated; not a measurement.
{"material": "amorphous Ba₀.₆Hf₀.₄O₁.₄ on GaN", "family": "amorphous insulators on GaN and silicon carbide", "design": {"channel": "GaN", "host": "Ba", "guest": "Hf", "share": 0.4, "nitrogen": 0}, "what": "one cell of amorphous Ba₀.₆Hf₀.₄O₁.₄", "formula": "Ba24Hf16O56", "method": "Quenched from the melt with the learned potential PET-MAD, which also gave the vibrations, and relaxed with its cell in r²SCAN (our DFT code). The gap with vibrations is from one snapshot, so its difference from the gap at rest is noisy. A gap is at Γ. It passes over one filled level for every 20 anions, and up to as many empty ones that are spread over fewer than ten atoms. The optical permittivity is from r²SCAN in VASP.", "check_against_measurements": {"summary": "Barriers for holes were compared with 18 photoemission values from three groups, mostly of simple oxides on GaN. A change of insulator within one group's values was 0.63 eV off, against 1.03 eV for predicting no change, but among the metal oxides alone it was hardly better than predicting no change. Barriers for electrons failed the same check (1.6 eV off, no better than no change), and oxynitrides, the interface's own dipole and the other properties are unchecked.", "properties": {"barrier for holes": {"bar": "missed, with an error in a change of 0.63 eV, where 0.5 was allowed and predicting no change gives 1.03", "least_change_taken_as_resolved": "0.65 eV"}}, "failed": {"barrier for electrons": "an error in a change of 1.63 eV, against a bar of 0.50 and 1.60 for predicting no change"}}, "known_limit": "Against 12 measured cases on GaN and SiC, ten of this method's conduction edges were within about 0.8 eV, as often high as low. MgO's was about 3 eV too low, and that of an oxide of Al and Ti 1.5 eV too high. So a change in the barrier for electrons between insulators was no better than predicting none.", "caveats": ["By our own rule, a cell is partly crystallised if its cations' strongest Bragg peak is over half a perfect crystal's. Glassy ones have 0.15 to 0.4 of it, and some lie between.", "The hybrid's gaps of these glasses can miss those of real films by about 2 eV either way. Silica's is 9.9 eV against a measured 8.9 (Afanas'ev and Stesmans, 2000), and MgO's barriers on GaN are 2.3 eV for holes and 0.1 for electrons, against a measured 1.2 and 2.8 (Supardan and colleagues, 2019)."], "quench_ps": 13.8, "partly_crystallised": false, "density_g_cm3": 5.986, "optical_permittivity_zz": 3.305, "gap_ev": {"r2scan": 3.183, "hse06": 4.109, "dielectric_dependent_pbe0": 5.274, "dielectric_dependent_pbe0_with_vibrations": 5.202}, "cations": {"Ba": {"anions_around": 5.583, "median_bond_angstrom": 2.697}, "Hf": {"anions_around": 4.875, "median_bond_angstrom": 2.001}}, "largest_force_left_ev_angstrom": 0.052, "structure_from_learned_potential": {"lattice_angstrom": [[12.437, 0.0, 0.0], [0.0, 12.437, 0.0], [0.0, 0.0, 12.437]], "sites_fractional": [["Ba", 0.8166, 0.7865, 0.1957], ["O", 0.4557, 0.3199, 0.3654], ["Ba", 0.2949, 0.4413, 0.2576], ["O", 0.4044, 0.2442, 0.8584], ["O", 0.2506, 0.1308, 0.4186], ["O", 0.2065, 0.4701, 0.5012], ["Ba", 0.2681, 0.1144, 0.177], ["Ba", 0.5342, 0.3482, 0.738], ["Ba", 0.1112, 0.2836, 0.4], ["Ba", 0.2509, 0.8228, 0.3869], ["Ba", 0.4556, 0.1161, 0.4651], ["Hf", 0.804, 0.3334, 0.8442], ["Hf", 0.2863, 0.1349, 0.8466], ["O", 0.995, 0.0647, 0.1725], ["O", 0.32, 0.8482, 0.7991], ["O", 0.9083, 0.9056, 0.3318], ["Hf", 0.5838, 0.3732, 0.4525], ["O", 0.0986, 0.5011, 0.3071], ["Ba", 0.0352, 0.2115, 0.0249], ["O", 0.5323, 0.1121, 0.2713], ["O", 0.4282, 0.9906, 0.0857], ["O", 0.2351, 0.5995, 0.8668], ["O", 0.4112, 0.2641, 0.1231], ["O", 0.8718, 0.3008, 0.1542], ["Hf", 0.6604, 0.548, 0.9177], ["O", 0.3492, 0.6559, 0.6101], ["Ba", 0.5437, 0.1505, 0.9737], ["Hf", 0.2152, 0.6553, 0.0112], ["O", 0.6851, 0.6572, 0.0313], ["Hf", 0.5243, 0.9673, 0.2082], ["O", 0.8541, 0.2914, 0.6977], ["O", 0.7495, 0.9147, 0.7488], ["O", 0.9067, 0.6283, 0.4178], ["O", 0.962, 0.692, 0.7114], ["O", 0.3922, 0.6015, 0.3784], ["Ba", 0.5139, 0.6376, 0.1546], ["O", 0.4258, 0.0194, 0.8531], ["O", 0.6657, 0.6836, 0.3135], ["O", 0.1657, 0.3124, 0.1445], ["Hf", 0.5321, 0.2794, 0.2226], ["Ba", 0.0656, 0.3364, 0.7164], ["O", 0.0894, 0.9595, 0.4842], ["Hf", 0.6752, 0.7911, 0.6952], ["O", 0.1019, 0.1884, 0.5831], ["Ba", 0.8329, 0.5519, 0.6384], ["O", 0.7027, 0.4857, 0.4732], ["O", 0.7219, 0.4605, 0.7875], ["Ba", 0.9339, 0.8121, 0.5249], ["O", 0.6685, 0.9329, 0.1571], ["O", 0.6561, 0.2392, 0.1223], ["Hf", 0.0238, 0.0091, 0.3265], ["O", 0.9502, 0.3528, 0.9002], ["O", 0.9542, 0.1482, 0.3819], ["O", 0.8786, 0.8373, 0.0103], ["O", 0.1157, 0.6959, 0.4941], ["O", 0.6959, 0.2154, 0.8516], ["O", 0.7272, 0.7355, 0.5598], ["Ba", 0.5302, 0.7478, 0.4598], ["O", 0.244, 0.8096, 0.0236], ["O", 0.2721, 0.0731, 0.6999], ["O", 0.6225, 0.263, 0.5533], ["O", 0.7469, 0.4296, 0.9937], ["Ba", 0.8437, 0.2864, 0.489], ["O", 0.5737, 0.4349, 0.1828], ["Ba", 0.7976, 0.1199, 0.2278], ["Ba", 0.678, 0.8578, 0.9579], ["Hf", 0.4075, 0.9523, 0.6937], ["O", 0.4741, 0.7932, 0.9722], ["Ba", 0.167, 0.7226, 0.6997], ["Hf", 0.7356, 0.3826, 0.1481], ["O", 0.3094, 0.567, 0.1019], ["Ba", 0.4318, 0.669, 0.8015], ["O", 0.6791, 0.6767, 0.8065], ["Ba", 0.7132, 0.1039, 0.6847], ["Ba", 0.0666, 0.9075, 0.062], ["Hf", 0.0625, 0.553, 0.449], ["O", 0.9809, 0.4369, 0.5271], ["Ba", 0.3131, 0.3867, 0.975], ["O", 0.2353, 0.0411, 0.9696], ["O", 0.3281, 0.9429, 0.5502], ["O", 0.461, 0.8741, 0.3158], ["O", 0.4757, 0.4467, 0.5611], ["O", 0.5138, 0.5013, 0.9047], ["O", 0.5219, 0.8257, 0.6743], ["Hf", 0.1918, 0.0634, 0.5495], ["O", 0.6789, 0.3106, 0.3296], ["O", 0.1559, 0.9422, 0.2578], ["O", 0.0625, 0.6467, 0.0438], ["Ba", 0.0041, 0.4653, 0.136], ["Hf", 0.3603, 0.9018, 0.9537], ["Ba", 0.9106, 0.6757, 0.9064], ["O", 0.1788, 0.2486, 0.8677], ["Hf", 0.768, 0.5769, 0.361], ["O", 0.5203, 0.0543, 0.646], ["O", 0.8105, 0.51, 0.2261], ["Hf", 0.3507, 0.5374, 0.5151]]}, "structure_after_r2scan": {"lattice_angstrom": [[12.293, -0.048, -0.125], [-0.048, 12.547, -0.024], [-0.125, -0.024, 12.676]], "sites_fractional": [["Ba", 0.821, 0.7876, 0.2004], ["O", 0.4528, 0.3223, 0.3642], ["Ba", 0.2998, 0.4441, 0.2548], ["O", 0.4018, 0.2399, 0.8658], ["O", 0.2526, 0.1301, 0.4262], ["O", 0.1997, 0.4745, 0.5122], ["Ba", 0.274, 0.1199, 0.1768], ["Ba", 0.5244, 0.3409, 0.7377], ["Ba", 0.1211, 0.2873, 0.4087], ["Ba", 0.2516, 0.8256, 0.397], ["Ba", 0.4588, 0.1022, 0.4617], ["Hf", 0.8038, 0.3358, 0.8364], ["Hf", 0.2825, 0.1309, 0.8512], ["O", 0.9991, 0.0661, 0.1751], ["O", 0.3171, 0.8481, 0.7995], ["O", 0.9096, 0.912, 0.3321], ["Hf", 0.5795, 0.3673, 0.4605], ["O", 0.0985, 0.4941, 0.3142], ["Ba", 0.0325, 0.2107, 0.0211], ["O", 0.5273, 0.1129, 0.2636], ["O", 0.4287, 0.9826, 0.088], ["O", 0.235, 0.6006, 0.8628], ["O", 0.4185, 0.2723, 0.1273], ["O", 0.8763, 0.3005, 0.1388], ["Hf", 0.661, 0.5494, 0.9017], ["O", 0.3493, 0.66, 0.6059], ["Ba", 0.5438, 0.1508, 0.9806], ["Hf", 0.2199, 0.6536, 0.0057], ["O", 0.6897, 0.651, 0.019], ["Hf", 0.5255, 0.9667, 0.2112], ["O", 0.8545, 0.279, 0.6999], ["O", 0.7398, 0.9199, 0.7697], ["O", 0.8964, 0.6219, 0.4095], ["O", 0.9592, 0.6951, 0.7102], ["O", 0.3862, 0.6007, 0.3817], ["Ba", 0.5227, 0.6306, 0.1393], ["O", 0.4247, 0.0186, 0.8571], ["O", 0.6679, 0.6761, 0.3038], ["O", 0.1716, 0.3137, 0.1358], ["Hf", 0.5414, 0.2813, 0.2307], ["Ba", 0.0656, 0.3368, 0.7183], ["O", 0.0872, 0.9633, 0.4856], ["Hf", 0.6709, 0.8013, 0.6992], ["O", 0.1048, 0.1931, 0.584], ["Ba", 0.822, 0.5642, 0.6276], ["O", 0.6963, 0.4842, 0.4635], ["O", 0.7259, 0.4632, 0.7761], ["Ba", 0.9326, 0.8122, 0.5158], ["O", 0.6708, 0.9335, 0.1623], ["O", 0.66, 0.2421, 0.1257], ["Hf", 0.0287, 0.0138, 0.3274], ["O", 0.9503, 0.3558, 0.8965], ["O", 0.9621, 0.1532, 0.3793], ["O", 0.8822, 0.8307, 0.017], ["O", 0.108, 0.6954, 0.4914], ["O", 0.6897, 0.2229, 0.8521], ["O", 0.7261, 0.7582, 0.5638], ["Ba", 0.5369, 0.7423, 0.4542], ["O", 0.2422, 0.8079, 0.0184], ["O", 0.2632, 0.0683, 0.7072], ["O", 0.6178, 0.2644, 0.5668], ["O", 0.7438, 0.4291, 0.9779], ["Ba", 0.845, 0.2795, 0.4963], ["O", 0.5952, 0.4352, 0.1965], ["Ba", 0.8029, 0.1263, 0.2293], ["Ba", 0.6803, 0.8568, 0.9644], ["Hf", 0.403, 0.9559, 0.6978], ["O", 0.4731, 0.7901, 0.9693], ["Ba", 0.1637, 0.7225, 0.6965], ["Hf", 0.7421, 0.3837, 0.1262], ["O", 0.3149, 0.5659, 0.0966], ["Ba", 0.4297, 0.6717, 0.7963], ["O", 0.6716, 0.6787, 0.7972], ["Ba", 0.7088, 0.1051, 0.6931], ["Ba", 0.0705, 0.9074, 0.0703], ["Hf", 0.0565, 0.5508, 0.4496], ["O", 0.9724, 0.441, 0.5296], ["Ba", 0.3116, 0.3827, 0.976], ["O", 0.2344, 0.0402, 0.9734], ["O", 0.3246, 0.9475, 0.5547], ["O", 0.4675, 0.8875, 0.33], ["O", 0.4715, 0.4464, 0.5629], ["O", 0.5127, 0.5026, 0.8975], ["O", 0.517, 0.8319, 0.6743], ["Hf", 0.1909, 0.0654, 0.5539], ["O", 0.6727, 0.2865, 0.3517], ["O", 0.1605, 0.9434, 0.2639], ["O", 0.0684, 0.6393, 0.0401], ["Ba", 0.015, 0.463, 0.1363], ["Hf", 0.3601, 0.8998, 0.9529], ["Ba", 0.9148, 0.6751, 0.9055], ["O", 0.175, 0.244, 0.8682], ["Hf", 0.7629, 0.5611, 0.344], ["O", 0.5123, 0.0613, 0.6512], ["O", 0.8192, 0.5028, 0.2129], ["Hf", 0.3476, 0.5384, 0.5162]]}, "run_times": ["r²SCAN and HSE06 on the channel's crystal in our DFT code (4 atoms): 11 s on 16 vCPUs (Intel Xeon).", "melt, quench and vibrations of the glass with PET-MAD, 6 runs (96 atoms): 1,616 to 1,726 s each on 4 vCPUs (AMD EPYC).", "r²SCAN relaxation of the glass in our DFT code, 6 runs (96 atoms): 256 to 1,363 s each on 16 vCPUs (AMD EPYC, Intel Xeon).", "levels of the glass in our DFT code, once with HSE06 and twice with dielectric-dependent PBE0, 6 runs (96 atoms): 517 to 951 s each on 16 vCPUs (AMD EPYC).", "melt and quench of the insulator on the channel with PET-MAD, 10 runs (273 atoms): 573 to 1,420 s each on 16 vCPUs (AMD EPYC, Intel Xeon).", "r²SCAN relaxation of the stack in our DFT code, 10 runs (363 atoms): 571 to 1,676 s each on 16 vCPUs (AMD EPYC, Intel Xeon)."]}